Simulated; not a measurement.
{"formula": "Mg4PtAu", "space_group": "P4/mmm", "property": "optical response and colour of a metal", "method": {"name": "r²SCAN", "program": "dft", "known_error": "In our tests on 21 metals, its reflectance near 633 nm missed the measured one by 4 percentage points in the median, but by 19 to 28 in copper, TiN and AuAl₂, and in an earlier test by 38 in VN."}, "notes": ["The spectrum is that of independent particles, without local fields or spin–orbit coupling. The free electrons' damping isn't calculated, but taken as 0.1 eV. The transitions between bands are smeared by 0.1 eV, and their lifetimes, which would smooth peaks and dips, are left out.", "A reflectance is a flat surface's at normal incidence, and the colour is that of its mirror reflection in daylight. They and ε are means over polarisations. The film is free-standing and has that mean ε, and the sunlight is AM1.5G. The sphere is far smaller than the wavelength, and a value for a range is a mean over photon energy. The dip is the lowest clear local minimum from 390 to 750 nm, and its place is only rough.", "The lowest plasmon is taken as the first energy at which ε₁ rises through zero with an ε₂ under 2, or under 5 if that zero is sharp. The strongest peak of energy loss can lie far higher."], "structure": {"cell": {"a": 4.445, "c": 6.363}, "sites": [["Mg", "4i", 0, 0.5, 0.2403], ["Pt", "1a", 0, 0, 0], ["Au", "1d", 0.5, 0.5, 0.5]], "relaxed_in": "r²SCAN", "starting_structure": "a calculated one from the Alexandria database"}, "values": {"unscreened_plasma_energy_of_free_electrons_eV": 6.41, "polarisation_of_plasmon_and_onset": "none, as they are those of the mean ε", "lowest_plasmon_eV": 7.93, "interband_onset_eV": null, "reflectance_percent": {"450 nm": 78, "550 nm": 73, "633 nm": 77, "650 nm": 77}, "permittivity_at_633_nm": {"ε1": -19, "ε2": 15}, "dip_in_reflectance": {"wavelength_nm": 550, "reflectance_percent": 73}, "interband_ε2": {"0.5 eV": 22, "0.75 eV": 16, "1 eV": 19, "1.25 eV": 48, "1.5 eV": 28, "2 eV": 13, "3 eV": 4.0, "5 eV": 2.7}, "plasmonic_quality_−ε1/ε2_at_633_nm": 1.3, "colour_CIELAB": {"L*": 89, "a*": 2, "b*": -2, "C*": 2}, "sunlight_absorbed_by_an_opaque_piece_percent": 24, "daylight_through_a_10_nm_film_percent": 27, "width_of_hyperbolic_range_eV": 0.0, "absorption_of_a_small_sphere_in_water_um2_per_um3": {"400 to 700 nm": 17, "700 to 1350 nm": 3.6}, "mean_interband_ε2_from_800_to_2500_nm": 27}, "ground_state": {"method": "r²SCAN", "program": "dft", "energy_above_hull_meV_per_atom": 73, "magnetic_order": "none"}, "notes_on_the_results": {"notes": ["The free electrons' plasma energy is 6.41 eV (6.4 across c and 6.5 along c). With the transitions between bands, the lowest plasmon lies at 7.93 eV, where the mean ε₁ rises through zero and ε₂, with the free electrons' part, is 1.4. By axis, the lowest plasmons are: 7.79 eV (a zero at 1.15 eV is too damped) across c and 7.98 eV along c.", "Up to 8 eV, the mean ε₂ of the transitions between bands has a local peak of 48 at 1.3 eV. It is already over 1 at 0.3 eV, the lowest energy that is looked at, so no onset is given. A clear window, in which it stays under 1 just above the plasmon, is looked for only where the plasmon lies under 5 eV.", "Between 0.5 and 5 eV, a small sphere of it in water absorbs with its most prominent peak at 4.48 eV, where its cross-section for each volume is 152 μm² per μm³ and ε is −3.0 + 3.0i for the polarisation that absorbs most. The sphere's plasmon needs ε₁ near −3.5 and a small ε₂.", "From 7.79 eV to 7.97 eV, ε₁ is negative for one polarisation and positive for another. But to count as hyperbolic it has to be larger in size than ε₂ in both, and no such range is 0.05 eV wide. Within that stretch it comes nearest at 7.95 eV, where ε is 0.03 + 1.5i across c and −0.03 + 1.3i along c."]}, "run_times": {"this_property": ["r²SCAN single point with independent-particle optics (6 atoms, 490 k-points, 245-point k-mesh for the optics, 84 bands, k·p interpolation between the k-points): 37 s on 4 vCPUs (AMD EPYC)."]}}